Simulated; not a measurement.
{"formula": "Ti4BiSb", "space_group": "I4mm", "property": "magnetic ground state among collinear orders", "method": {"name": "r²SCAN", "program": "dft", "known_error": "On metals with no moment on V to Ni or in an f shell in our tests, it told rightly whether a magnet has a net moment or is an antiferromagnet in 4 of 7, gave moments to 7 of 18 that have no magnetic order, and made weak magnets' moments several times too large. Its competing phases and elements may have used any of our builds. Put on one zero, their energies agreed within 0.13 meV per atom in nine of ten, but about one magnetic run in fifty ended in another state."}, "notes": ["The moments are spins alone, and a site's is that within a sphere whose radius is about 0.4 of its atom's shortest bond.", "A label such as Ti1 counts that element's sites, in the structure's order.", "The values with spin–orbit coupling rest on a further run, with no atom moved and the spins started along c. All the others leave it out.", "The polarisation is averaged over about 0.1 eV.", "r²SCAN can give a metal moments that are too large, or that the real one lacks, and can choose the wrong order."], "caution": "Some of these results are doubtful; see the notes after them.", "structure": {"cell": {"a": 4.043, "c": 14.608}, "sites": [["Ti", "2a", 0, 0, 0], ["Ti", "2a", 0, 0, 0.3227], ["Ti", "4b", 0, 0.5, 0.1543], ["Bi", "2a", 0, 0, 0.8029], ["Sb", "2a", 0, 0, 0.5156]], "relaxed_in": "r²SCAN", "starting_structure": "a calculated one from the Open Quantum Materials Database"}, "values": {"magnetic_order": "ferrimagnetic", "kind_of_order_is_decided_in_this_method": true, "net_moment_μB_per_formula_unit": 1.78, "magnetisation_T": 0.17, "site_moments_μB": {"Ti1": -0.82, "Ti2": 0.82, "Ti3": 0.71, "Bi": -0.04}, "spin_polarisation_at_fermi_level_percent": 38, "with_spin_orbit": {"sizes_of_spin_moments_μB": {"Ti": {"from": 0.7, "to": 0.84}}, "net_spin_moment_μB_per_formula_unit": 1.77}, "without_it_on_the_same_k_points": {"sizes_of_spin_moments_μB": {"Ti": {"from": 0.69, "to": 0.82}}, "net_spin_moment_μB_per_formula_unit": 1.75}, "list_of_orders": [{"order": "the ground state's order (spins opposed in none of the Ti3–Ti3 pairs at 2.86 Å, all of the Ti1–Ti3 pairs at 3.03 Å, none of the Ti2–Ti3 pairs at 3.18 Å and none of the Ti3–Ti3 pairs at 7.30 Å)", "energy_meV_per_magnetic_atom": 0}, {"order": "spins opposed in none of the Ti3–Ti3 pairs at 2.86 Å, all of the Ti1–Ti3 pairs at 3.03 Å, all of the Ti2–Ti3 pairs at 3.18 Å and all of the Ti3–Ti3 pairs at 7.30 Å", "energy_meV_per_magnetic_atom": 11.0}, {"order": "spins opposed in none of the Ti3–Ti3 pairs at 2.86 Å, none of the Ti1–Ti3 pairs at 3.03 Å, all of the Ti2–Ti3 pairs at 3.18 Å and none of the Ti3–Ti3 pairs at 7.30 Å", "energy_meV_per_magnetic_atom": 18.9}]}, "ground_state": {"method": "r²SCAN", "program": "dft", "energy_above_hull_meV_per_atom": 20}, "notes_on_the_results": {"notes": ["By their coarse meshes of k-points, the list's energies can be several meV off.", "Spins are parallel out to 2.86 Å, and opposed in all of the Ti1–Ti3 pairs at 3.03 Å and in none of the Ti2–Ti3 pairs at 3.18 Å.", "This is the lowest state found from 14 collinear starts. The list's distances and energies, per Ti, are from rougher runs with fewer k-points, on the structure relaxed from parallel spins. Some spins of a parallel start turned over by themselves, so there is no relaxed parallel state to compare with. The list leaves out further states, from +21 up."]}}